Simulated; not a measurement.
{"formula": "CoNi8Ir2", "space_group": "C2/m", "property": "magnetic ground state among collinear orders", "method": {"name": "r²SCAN", "program": "dft", "known_error": "On metals of V to Ni other than oxides and halides in our tests, it told rightly whether a magnet has a net moment or is an antiferromagnet in 82 of 96, made strong magnets' net moments 14% too large on average, and gave moments to 13 of 22 that have no magnetic order. Its competing phases and elements may have used any of our builds. Put on one zero, their energies agreed within 0.13 meV per atom in nine of ten, but about one magnetic run in fifty ended in another state."}, "notes": ["The moments are spins alone, and a site's is that within a sphere whose radius is about 0.4 of its atom's shortest bond.", "A label such as Ni1 counts that element's sites, in the structure's order.", "The values with spin–orbit coupling rest on a further run, with no atom moved and the spins started along c. All the others leave it out.", "Moments that are too large can reverse the polarisation's sign, as they do in iron.", "r²SCAN puts the magnetic metals Cr, Fe and Co too low in energy beside many of their compounds, so one that has been made can seem unstable, most of all where that element is among its competing phases.", "In our tests r²SCAN made most magnetic metals' net moments too large, a few by over half. A weak moment can be several times too large, and even a large one may not be real."], "caution": "Some of these results are doubtful; see the notes after them.", "values": {"magnetic_order": "ferromagnetic", "kind_of_order_is_decided_in_this_method": true, "net_moment_μB_per_formula_unit": 9.1, "magnetisation_T": 0.85, "site_moments_μB": {"Co": 2.09, "Ni1": 0.83, "Ni2": 0.77, "Ni3": 0.82, "Ni4": 0.82, "Ir": 0.57}, "spin_polarisation_at_fermi_level_percent": -61, "with_spin_orbit": {"sizes_of_spin_moments_μB": {"Co": 2.09, "Ni": 0.79, "Ir": 0.53}, "net_spin_moment_μB_per_formula_unit": 8.89}, "without_it_on_the_same_k_points": {"sizes_of_spin_moments_μB": {"Co": 2.09, "Ni": 0.81, "Ir": 0.57}, "net_spin_moment_μB_per_formula_unit": 9.08}, "list_of_orders": [{"order": "parallel spins", "energy_meV_per_magnetic_atom": 0}, {"order": "spins opposed in none of the Ni1–Ni1 pairs at 2.45 Å, none of the Co–Ni3 pairs at 2.46 Å, none of the Ni1–Ni4 pairs at 2.47 Å and all of the Ni2–Ni2 pairs at 2.54 Å (0.1 μB on Ir)", "energy_meV_per_magnetic_atom": 30}, {"order": "spins opposed in all of the Ni1–Ni1 pairs at 2.45 Å, none of the Co–Ni3 pairs at 2.46 Å, none of the Ni1–Ni4 pairs at 2.47 Å and none of the Ni2–Ni2 pairs at 2.54 Å (0.5 to 0.8 μB on Ni and 0.2 μB on Ir)", "energy_meV_per_magnetic_atom": 40}, {"order": "Co opposed to Ni and Ir (spins opposed in none of the Ni1–Ni1 pairs at 2.45 Å, all of the Co–Ni3 pairs at 2.46 Å, none of the Ni1–Ni4 pairs at 2.47 Å and none of the Ni2–Ni2 pairs at 2.54 Å) (1.6 μB on Co)", "energy_meV_per_magnetic_atom": 80}]}, "structure": {"cell": {"a": 12.852, "b": 3.561, "c": 5.675, "beta": 105.82}, "sites": [["Co", "2a", 0, 0, 0], ["Ni", "4i", 0.0864, 0, 0.4469], ["Ni", "4i", 0.1793, 0, 0.915], ["Ni", "4i", 0.3696, 0, 0.8233], ["Ni", "4i", 0.455, 0, 0.2709], ["Ir", "4i", 0.2755, 0, 0.3594]], "relaxed_in": "r²SCAN", "starting_structure": "a calculated one from the Alexandria database"}, "ground_state": {"method": "r²SCAN", "program": "dft", "energy_above_hull_meV_per_atom": 27}, "notes_on_the_results": {"notes": ["By their coarse meshes of k-points, the list's energies can be several meV off.", "The polarisation is averaged over about 0.1 eV, and is negative since it favours the minority spin.", "This is the lowest state found from 44 collinear starts. The list's distances and energies, per Co or Ni atom, are from rougher runs with fewer k-points, on the structure relaxed from parallel spins. With the two compared states relaxed and with the full k-points, the best other state lies 29 meV per Co or Ni atom higher. The list leaves out further states, from +53 up."]}}